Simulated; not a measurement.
{"series": "dissociative adsorption, as the crystal changes (reaction: SiH₂Cl₂(g) → SiH₂Cl* + Cl*; face: (110); cover of the other sites: H; site: two bonded surface atoms)", "what_changes": "the crystal", "about": "These values are gathered from the members' own records, and the series may have further members that aren't given here. A pair of members is compared in the methods that have both. The methods disagree on it if two put it in opposite orders, each by more than any stated margin, and it's otherwise too close to tell if one is within that margin. Signs are counted likewise. A percentage is null where the mean size is within the margin. Agreement between methods doesn't show that they're right.", "quantities": [{"quantity": "the barrier from the lowest earlier minimum on the surface to the saddle, in eV", "methods_and_checks": ["Plane-wave PAW DFT on slabs in the DFT code, with no zero-point terms. A learned potential proposed the structures, r²SCAN+rVV10 converged them, and any other method is a single point on those. This sort of step missed our check against measurements. Against 3 measured activation energies of hydrides' and HCl's sticking on Si(001) and Ge(001), with zero-point terms added and the lowest of our mechanisms for each, r²SCAN+rVV10 was off by 0.33 eV on average (98% of their mean size), and too low in each. On the same structures the error was 0.26 eV (77%) in HSE06-D3(BJ), 0.21 eV (62%) in rev-vdW-DF2, 0.19 eV (57%) in RPBE. An apparent activation energy of sticking is only a rough measure of the saddle's energy from the gas. RPBE has no dispersion term, so can put a state that dispersion binds, as it does a large adsorbed molecule, far too high. The methods' agreement is therefore also counted without it. A value “on a cluster” is a hybrid's on the slab, corrected to the named method on a cluster that is cut from it, and so isn't independent of that hybrid's."], "members": [{"member": "Ge, at two bonded surface atoms (bare Ge and bare Ge)", "r²SCAN+rVV10": 0.41, "HSE06-D3(BJ)": 0.43, "rev-vdW-DF2": 0.54, "RPBE": 0.61, "ωB97M-V on a cluster": 0.53}, {"member": "Si, at two bonded surface atoms (bare Si and bare Si)", "r²SCAN+rVV10": 0.05, "CCSD(T) on a cluster": 0.11, "HSE06-D3(BJ)": 0.03, "rev-vdW-DF2": 0.09, "RPBE": 0.11, "ωB97M-V on a cluster": 0.1}], "agreement": {"margin": 0.03, "all methods but RPBE and ωB97M-V on a cluster and CCSD(T) on a cluster": {"on_each_member's_sign": {"agree": 1, "disagree": 0, "too_close_to_tell": 1}, "on_each_pair's_order": {"agree": 1, "disagree": 0}}, "all methods": {"on_each_member's_sign": {"agree": 1, "disagree": 0, "too_close_to_tell": 1}, "on_each_pair's_order": {"agree": 1, "disagree": 0}}, "HSE06-D3(BJ) against r²SCAN+rVV10": {"on_each_member's_sign": {"agree": 1, "disagree": 0, "too_close_to_tell": 1}, "on_each_pair's_order": {"agree": 1, "disagree": 0}, "mean_difference": 0.0, "mean_absolute_difference_as_percent_of_the_mean_size": 8.7, "mean_absolute_difference_in_changes_between_members_as_percent_of_their_mean_size": 11.1}, "rev-vdW-DF2 against r²SCAN+rVV10": {"on_each_member's_sign": {"agree": 2, "disagree": 0}, "on_each_pair's_order": {"agree": 1, "disagree": 0}, "mean_difference": 0.085, "mean_absolute_difference_as_percent_of_the_mean_size": 37.0, "mean_absolute_difference_in_changes_between_members_as_percent_of_their_mean_size": 25.0}, "RPBE against r²SCAN+rVV10": {"on_each_member's_sign": {"agree": 2, "disagree": 0}, "on_each_pair's_order": {"agree": 1, "disagree": 0}, "mean_difference": 0.13, "mean_absolute_difference_as_percent_of_the_mean_size": 56.5, "mean_absolute_difference_in_changes_between_members_as_percent_of_their_mean_size": 38.9}, "ωB97M-V on a cluster against r²SCAN+rVV10": {"on_each_member's_sign": {"agree": 2, "disagree": 0}, "on_each_pair's_order": {"agree": 1, "disagree": 0}, "mean_difference": 0.085, "mean_absolute_difference_as_percent_of_the_mean_size": 37.0, "mean_absolute_difference_in_changes_between_members_as_percent_of_their_mean_size": 19.4}}}, {"quantity": "the largest rise on the whole way from the reactants to the products, any desorption included, in eV", "methods_and_checks": ["Plane-wave PAW DFT on slabs in the DFT code, with no zero-point terms. A learned potential proposed the structures, r²SCAN+rVV10 converged them, and any other method is a single point on those. This sort of step missed our check against measurements. Against 3 measured activation energies of hydrides' and HCl's sticking on Si(001) and Ge(001), with zero-point terms added and the lowest of our mechanisms for each, r²SCAN+rVV10 was off by 0.33 eV on average (98% of their mean size), and too low in each. On the same structures the error was 0.26 eV (77%) in HSE06-D3(BJ), 0.21 eV (62%) in rev-vdW-DF2, 0.19 eV (57%) in RPBE. An apparent activation energy of sticking is only a rough measure of the saddle's energy from the gas. RPBE has no dispersion term, so can put a state that dispersion binds, as it does a large adsorbed molecule, far too high. The methods' agreement is therefore also counted without it. A value “on a cluster” is a hybrid's on the slab, corrected to the named method on a cluster that is cut from it, and so isn't independent of that hybrid's."], "members": [{"member": "Ge, at two bonded surface atoms (bare Ge and bare Ge)", "r²SCAN+rVV10": 0.41, "HSE06-D3(BJ)": 0.43, "rev-vdW-DF2": 0.54, "RPBE": 0.84, "ωB97M-V on a cluster": 0.53}, {"member": "Si, at two bonded surface atoms (bare Si and bare Si)", "r²SCAN+rVV10": 0.05, "CCSD(T) on a cluster": 0.11, "HSE06-D3(BJ)": 0.03, "rev-vdW-DF2": 0.09, "RPBE": 0.33, "ωB97M-V on a cluster": 0.1}], "agreement": {"margin": 0.03, "all methods but RPBE and ωB97M-V on a cluster and CCSD(T) on a cluster": {"on_each_member's_sign": {"agree": 1, "disagree": 0, "too_close_to_tell": 1}, "on_each_pair's_order": {"agree": 1, "disagree": 0}}, "all methods": {"on_each_member's_sign": {"agree": 1, "disagree": 0, "too_close_to_tell": 1}, "on_each_pair's_order": {"agree": 1, "disagree": 0}}, "HSE06-D3(BJ) against r²SCAN+rVV10": {"on_each_member's_sign": {"agree": 1, "disagree": 0, "too_close_to_tell": 1}, "on_each_pair's_order": {"agree": 1, "disagree": 0}, "mean_difference": 0.0, "mean_absolute_difference_as_percent_of_the_mean_size": 8.7, "mean_absolute_difference_in_changes_between_members_as_percent_of_their_mean_size": 11.1}, "rev-vdW-DF2 against r²SCAN+rVV10": {"on_each_member's_sign": {"agree": 2, "disagree": 0}, "on_each_pair's_order": {"agree": 1, "disagree": 0}, "mean_difference": 0.085, "mean_absolute_difference_as_percent_of_the_mean_size": 37.0, "mean_absolute_difference_in_changes_between_members_as_percent_of_their_mean_size": 25.0}, "RPBE against r²SCAN+rVV10": {"on_each_member's_sign": {"agree": 2, "disagree": 0}, "on_each_pair's_order": {"agree": 1, "disagree": 0}, "mean_difference": 0.355, "mean_absolute_difference_as_percent_of_the_mean_size": 154.3, "mean_absolute_difference_in_changes_between_members_as_percent_of_their_mean_size": 41.7}, "ωB97M-V on a cluster against r²SCAN+rVV10": {"on_each_member's_sign": {"agree": 2, "disagree": 0}, "on_each_pair's_order": {"agree": 1, "disagree": 0}, "mean_difference": 0.085, "mean_absolute_difference_as_percent_of_the_mean_size": 37.0, "mean_absolute_difference_in_changes_between_members_as_percent_of_their_mean_size": 19.4}}}, {"quantity": "the saddle's energy from the gas, in eV", "methods_and_checks": ["Plane-wave PAW DFT on slabs in the DFT code, with no zero-point terms. A learned potential proposed the structures, r²SCAN+rVV10 converged them, and any other method is a single point on those. This sort of step missed our check against measurements. Against 3 measured activation energies of hydrides' and HCl's sticking on Si(001) and Ge(001), with zero-point terms added and the lowest of our mechanisms for each, r²SCAN+rVV10 was off by 0.33 eV on average (98% of their mean size), and too low in each. On the same structures the error was 0.26 eV (77%) in HSE06-D3(BJ), 0.21 eV (62%) in rev-vdW-DF2, 0.19 eV (57%) in RPBE. An apparent activation energy of sticking is only a rough measure of the saddle's energy from the gas. RPBE has no dispersion term, so can put a state that dispersion binds, as it does a large adsorbed molecule, far too high. The methods' agreement is therefore also counted without it. A value “on a cluster” is a hybrid's on the slab, corrected to the named method on a cluster that is cut from it, and so isn't independent of that hybrid's."], "members": [{"member": "Ge, at two bonded surface atoms (bare Ge and bare Ge)", "r²SCAN+rVV10": 0.05, "HSE06-D3(BJ)": -0.07, "rev-vdW-DF2": 0.23, "RPBE": 0.84, "ωB97M-V on a cluster": 0.05}, {"member": "Si, at two bonded surface atoms (bare Si and bare Si)", "r²SCAN+rVV10": -0.34, "CCSD(T) on a cluster": -0.28, "HSE06-D3(BJ)": -0.5, "rev-vdW-DF2": -0.3, "RPBE": 0.33, "ωB97M-V on a cluster": -0.4}], "agreement": {"margin": 0.03, "all methods but RPBE and ωB97M-V on a cluster and CCSD(T) on a cluster": {"on_each_member's_sign": {"agree": 1, "disagree": 1}, "on_each_pair's_order": {"agree": 1, "disagree": 0}}, "all methods": {"on_each_member's_sign": {"agree": 0, "disagree": 2}, "on_each_pair's_order": {"agree": 1, "disagree": 0}}, "HSE06-D3(BJ) against r²SCAN+rVV10": {"on_each_member's_sign": {"agree": 1, "disagree": 1}, "on_each_pair's_order": {"agree": 1, "disagree": 0}, "mean_difference": -0.14, "mean_absolute_difference_as_percent_of_the_mean_size": 71.8, "mean_absolute_difference_in_changes_between_members_as_percent_of_their_mean_size": 10.3}, "rev-vdW-DF2 against r²SCAN+rVV10": {"on_each_member's_sign": {"agree": 2, "disagree": 0}, "on_each_pair's_order": {"agree": 1, "disagree": 0}, "mean_difference": 0.11, "mean_absolute_difference_as_percent_of_the_mean_size": 56.4, "mean_absolute_difference_in_changes_between_members_as_percent_of_their_mean_size": 35.9}, "RPBE against r²SCAN+rVV10": {"on_each_member's_sign": {"agree": 1, "disagree": 1}, "on_each_pair's_order": {"agree": 1, "disagree": 0}, "mean_difference": 0.73, "mean_absolute_difference_as_percent_of_the_mean_size": 374.4, "mean_absolute_difference_in_changes_between_members_as_percent_of_their_mean_size": 30.8}, "ωB97M-V on a cluster against r²SCAN+rVV10": {"on_each_member's_sign": {"agree": 2, "disagree": 0}, "on_each_pair's_order": {"agree": 1, "disagree": 0}, "mean_difference": -0.03, "mean_absolute_difference_as_percent_of_the_mean_size": 15.4, "mean_absolute_difference_in_changes_between_members_as_percent_of_their_mean_size": 15.4}}}, {"quantity": "the adsorption energy, in eV", "methods_and_checks": ["Plane-wave PAW DFT on slabs in the DFT code, with no zero-point terms. A learned potential proposed the structures, r²SCAN+rVV10 converged them, and any other method is a single point on those. This sort of step missed our check against measurements. Against 3 measured activation energies of hydrides' and HCl's sticking on Si(001) and Ge(001), with zero-point terms added and the lowest of our mechanisms for each, r²SCAN+rVV10 was off by 0.33 eV on average (98% of their mean size), and too low in each. On the same structures the error was 0.26 eV (77%) in HSE06-D3(BJ), 0.21 eV (62%) in rev-vdW-DF2, 0.19 eV (57%) in RPBE. An apparent activation energy of sticking is only a rough measure of the saddle's energy from the gas. RPBE has no dispersion term, so can put a state that dispersion binds, as it does a large adsorbed molecule, far too high. The methods' agreement is therefore also counted without it. A value “on a cluster” is a hybrid's on the slab, corrected to the named method on a cluster that is cut from it, and so isn't independent of that hybrid's."], "members": [{"member": "Ge, at two bonded surface atoms (bare Ge and bare Ge)", "r²SCAN+rVV10": -0.36, "HSE06-D3(BJ)": -0.5, "rev-vdW-DF2": -0.31, "RPBE": 0.23, "ωB97M-V on a cluster": -0.48}, {"member": "Si, at two bonded surface atoms (bare Si and bare Si)", "r²SCAN+rVV10": -0.39, "CCSD(T) on a cluster": -0.39, "HSE06-D3(BJ)": -0.52, "rev-vdW-DF2": -0.39, "RPBE": 0.22, "ωB97M-V on a cluster": -0.5}], "agreement": {"margin": 0.03, "all methods but RPBE and ωB97M-V on a cluster and CCSD(T) on a cluster": {"on_each_member's_sign": {"agree": 2, "disagree": 0}, "on_each_pair's_order": {"agree": 0, "disagree": 0, "too_close_to_tell": 1}}, "all methods": {"on_each_member's_sign": {"agree": 0, "disagree": 2}, "on_each_pair's_order": {"agree": 0, "disagree": 0, "too_close_to_tell": 1}}, "HSE06-D3(BJ) against r²SCAN+rVV10": {"on_each_member's_sign": {"agree": 2, "disagree": 0}, "on_each_pair's_order": {"agree": 0, "disagree": 0, "too_close_to_tell": 1}, "mean_difference": -0.135, "mean_absolute_difference_as_percent_of_the_mean_size": 36.0, "mean_absolute_difference_in_changes_between_members_as_percent_of_their_mean_size": 33.3}, "rev-vdW-DF2 against r²SCAN+rVV10": {"on_each_member's_sign": {"agree": 2, "disagree": 0}, "on_each_pair's_order": {"agree": 0, "disagree": 0, "too_close_to_tell": 1}, "mean_difference": 0.025, "mean_absolute_difference_as_percent_of_the_mean_size": 6.7, "mean_absolute_difference_in_changes_between_members_as_percent_of_their_mean_size": 166.7}, "RPBE against r²SCAN+rVV10": {"on_each_member's_sign": {"agree": 0, "disagree": 2}, "on_each_pair's_order": {"agree": 0, "disagree": 0, "too_close_to_tell": 1}, "mean_difference": 0.6, "mean_absolute_difference_as_percent_of_the_mean_size": 160.0, "mean_absolute_difference_in_changes_between_members_as_percent_of_their_mean_size": 66.7}, "ωB97M-V on a cluster against r²SCAN+rVV10": {"on_each_member's_sign": {"agree": 2, "disagree": 0}, "on_each_pair's_order": {"agree": 0, "disagree": 0, "too_close_to_tell": 1}, "mean_difference": -0.115, "mean_absolute_difference_as_percent_of_the_mean_size": 30.7, "mean_absolute_difference_in_changes_between_members_as_percent_of_their_mean_size": 33.3}}}, {"quantity": "the reaction energy, in eV", "methods_and_checks": ["Plane-wave PAW DFT on slabs in the DFT code, with no zero-point terms. A learned potential proposed the structures, r²SCAN+rVV10 converged them, and any other method is a single point on those. This sort of step missed our check against measurements. Against 3 measured activation energies of hydrides' and HCl's sticking on Si(001) and Ge(001), with zero-point terms added and the lowest of our mechanisms for each, r²SCAN+rVV10 was off by 0.33 eV on average (98% of their mean size), and too low in each. On the same structures the error was 0.26 eV (77%) in HSE06-D3(BJ), 0.21 eV (62%) in rev-vdW-DF2, 0.19 eV (57%) in RPBE. An apparent activation energy of sticking is only a rough measure of the saddle's energy from the gas. RPBE has no dispersion term, so can put a state that dispersion binds, as it does a large adsorbed molecule, far too high. The methods' agreement is therefore also counted without it. A value “on a cluster” is a hybrid's on the slab, corrected to the named method on a cluster that is cut from it, and so isn't independent of that hybrid's."], "members": [{"member": "Ge, at two bonded surface atoms (bare Ge and bare Ge)", "r²SCAN+rVV10": -1.58, "HSE06-D3(BJ)": -1.79, "rev-vdW-DF2": -1.22, "RPBE": -0.51, "ωB97M-V on a cluster": -1.7}, {"member": "Si, at two bonded surface atoms (bare Si and bare Si)", "r²SCAN+rVV10": -2.4, "HSE06-D3(BJ)": -2.57, "rev-vdW-DF2": -2.22, "RPBE": -1.44}], "agreement": {"margin": 0.03, "all methods but RPBE and ωB97M-V on a cluster": {"on_each_member's_sign": {"agree": 2, "disagree": 0}, "on_each_pair's_order": {"agree": 1, "disagree": 0}}, "all methods": {"on_each_member's_sign": {"agree": 2, "disagree": 0}, "on_each_pair's_order": {"agree": 1, "disagree": 0}}, "HSE06-D3(BJ) against r²SCAN+rVV10": {"on_each_member's_sign": {"agree": 2, "disagree": 0}, "on_each_pair's_order": {"agree": 1, "disagree": 0}, "mean_difference": -0.19, "mean_absolute_difference_as_percent_of_the_mean_size": 9.5, "mean_absolute_difference_in_changes_between_members_as_percent_of_their_mean_size": 4.9}, "rev-vdW-DF2 against r²SCAN+rVV10": {"on_each_member's_sign": {"agree": 2, "disagree": 0}, "on_each_pair's_order": {"agree": 1, "disagree": 0}, "mean_difference": 0.27, "mean_absolute_difference_as_percent_of_the_mean_size": 13.6, "mean_absolute_difference_in_changes_between_members_as_percent_of_their_mean_size": 22.0}, "RPBE against r²SCAN+rVV10": {"on_each_member's_sign": {"agree": 2, "disagree": 0}, "on_each_pair's_order": {"agree": 1, "disagree": 0}, "mean_difference": 1.02, "mean_absolute_difference_as_percent_of_the_mean_size": 51.0, "mean_absolute_difference_in_changes_between_members_as_percent_of_their_mean_size": 13.4}}}]}